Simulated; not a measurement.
{"property": "migration barrier, by several methods", "host": "BN", "host_structure": "zinc-blende", "defect": "interstitial C", "charge": 2, "unpaired_electrons": 0, "definition": "The highest point of the lowest path that was found on which the guest can travel without end in at least one direction, counted from the defect's lowest form (a form is a relaxed local minimum), at a fixed charge and spin. As for diffusion in equilibrium, the path needn't pass through that form, though a guest that starts there has to get out of it first. The guest may take a host atom's site while that atom stays beside it (within 3.3 Å for the lowest form, unless the path has a lower one, and about 4.7 Å on the way, or 0.3 Å more in the larger cell). It leaves out the energy to form the defect, and any trapping at others. That path is r²SCAN's, for travel in all three dimensions. A rough first look in r²SCAN tried the charges +4, +2, 0 and −2. This one was taken as the lowest of those over part of the gap. It needn't be the stable one at a given Fermi level.", "in_every_method": "The structures are r²SCAN's, in fixed supercells on the host's r²SCAN lattice, and the other methods' values are at those. A method shares the doubts of those that it builds on. There is no zero-point, thermal or spin–orbit term, and the two functionals have no added dispersion term. The values are for supercells with no spin polarisation, and a state with opposite moments on two parts of the defect can be lower. A charged cell has a uniform background, and no correction, which would nearly cancel in a barrier.", "check_against_measurements": "Only the two functionals were set against measurements of anything like this defect. The search can miss a lower form or path, which no later method would mend, and a measured barrier can include trapping or be along a harder direction.", "methods": [{"method": "r²SCAN", "program": "dft", "how": "Plane-wave PAW DFT, on the host's r²SCAN lattice, with the supercell fixed and all atoms free. Forms were relaxed from many starts and joined by climbing-image elastic bands, in r²SCAN at 420 eV, in 128 sites with one mean-value k-point. The search then went on from its low forms and hops in 432 sites with the Γ point. In all it took 105 relaxations and 94 bands in r²SCAN. r²SCAN's barrier is from single points on the deciding structures, at 520 eV with one mean-value k-point. Those runs were made earlier, and aren't among the times below.", "known_error": "It missed 10 loosely measured barriers of interstitials, most in nitrides, by 0.43 eV on average (at worst 1.15 too low).", "barrier_eV": 1.47}, {"method": "HSE06", "program": "dft", "how": "r²SCAN's value, plus the change from r²SCAN to HSE06 in self-consistent single points, in 128 sites at 520 eV with one mean-value k-point.", "known_error": "With its own structures it did about as well as r²SCAN on those.", "barrier_eV": 1.58}, {"method": "RPA+ on r²SCAN's orbitals", "program": "dft", "how": "r²SCAN's value, plus the change from r²SCAN to exact exchange with random-phase correlation and a local short-range correction, evaluated once on r²SCAN's orbitals. That is for the whole cell of 128 sites at 500 eV, without the cores' correlation, at the one k-point (½, ½, 0).", "known_error": "It wasn't checked on this sort of defect, and was no nearer than r²SCAN to other guests' measured barriers. Another k-point moved its change by up to 0.24 eV in a test with a small gap, and by 0.03 or less in four others.", "barrier_eV": 1.46, "each_run_with_its_scf": ["15.1 minutes on 32 vCPUs, with 21 GiB", "12.6 minutes on 32 vCPUs, with 21 GiB"]}, {"method": "RPA+ on HSE06's orbitals", "program": "dft", "how": "HSE06's value, plus the change from HSE06 to exact exchange with random-phase correlation and a local short-range correction, evaluated once on HSE06's orbitals. That is for the whole cell of 128 sites at 500 eV, without the cores' correlation, at the one k-point (½, ½, 0).", "known_error": "It wasn't checked on this sort of defect, and was no nearer than r²SCAN to other guests' measured barriers. Other k-points moved its change by up to 0.05 eV in five hops in Si and Ge.", "barrier_eV": 1.48, "each_run_with_its_scf": ["16.9 minutes on 32 vCPUs, with 27 GiB", "15.2 minutes on 32 vCPUs, with 27 GiB"]}, {"method": "CCSD(T) embedded in RPA+", "program": "dft", "how": "The value in RPA+ on HSE06's orbitals, plus the change when coupled cluster with singles, doubles and perturbative triples replaces it for 50 electrons on and around 1 C, 11 B and 6 N, in the same cell and at the same k-point. It keeps about 8 to 11 virtual natural orbitals for each occupied one, with an MP2 correction for more. The rest of the crystal stays in RPA+.", "known_error": "It wasn't checked on this sort of defect, and was no nearer than r²SCAN to other guests' measured barriers. A larger region or more virtual orbitals moved it by up to 0.03 eV in five simple closed-shell hops.", "barrier_eV": 1.5, "each_run_with_its_scf_and_rpa": ["43.3 minutes on 32 vCPUs, with 27 GiB", "35.2 minutes on 32 vCPUs, with 27 GiB"]}], "warnings_in_those_runs": {"correlation_precision": "With these settings, the correlated method runs partly below double precision."}, "structures": {"about": "r²SCAN's places in the smaller cell, in Å, of the atoms near the change, at the minimum and then at the saddle, where like atoms are paired by nearness. The saddle needn't lie beside the minimum, so the arrows needn't show a single hop, and an atom's periodic image may be nearer to the guest than the place that is shown. A star marks CCSD(T)'s region.", "unit_cell_ang": [[3.61, 0.0, 0.0], [0.0, 3.61, 0.0], [0.0, 0.0, 3.61]], "supercell_ang": [[0.0, 7.219, 7.219], [7.219, 0.0, 7.219], [7.219, 7.219, 0.0]], "atoms": ["C* 0.00 0.00 0.00 → 0.36 -0.05 -0.34", "B* 0.02 -1.37 0.02 → -0.18 -1.14 0.22", "N* 0.88 0.46 -0.90 → 1.06 0.54 -1.10", "N* -0.91 0.46 0.88 → -0.89 0.32 0.89", "N* 0.97 -1.75 0.98 → 0.91 -1.70 1.02", "N* -0.96 -1.73 -0.95 → -1.00 -1.68 -0.90", "B* 1.86 1.28 0.05 → 1.94 1.32 0.09", "B* -0.05 1.29 -1.86 → -0.07 1.33 -1.94", "B* -0.01 -2.55 1.87 → -0.01 -2.54 1.89", "B* 1.87 -2.55 0.00 → 1.81 -2.50 0.01", "B* -1.86 -2.54 0.02 → -1.88 -2.53 0.02", "B* 0.01 -2.54 -1.86 → 0.00 -2.49 -1.81", "B* 0.05 1.28 1.87 → 0.03 1.20 1.84", "B* -1.87 1.29 -0.04 → -1.83 1.20 -0.03", "B* 1.81 -0.66 -1.81 → 1.90 -0.67 -1.90", "B* -1.82 -0.66 1.82 → -1.84 -0.70 1.84", "N* 0.91 -3.40 -0.91 → 0.90 -3.36 -0.89", "N* -0.92 -3.40 0.92 → -0.92 -3.39 0.93", "N 0.92 2.13 0.93 → 0.92 2.10 0.91", "N -0.93 2.14 -0.92 → -0.91 2.10 -0.92", "B 1.82 -0.65 1.82 → 1.80 -0.66 1.84", "N -0.89 -1.54 2.69 → -0.91 -1.56 2.72", "B -1.82 -0.64 -1.81 → -1.83 -0.65 -1.80", "N 2.68 0.26 0.90 → 2.69 0.27 0.90", "N -2.69 -1.54 0.89 → -2.72 -1.56 0.91", "N -0.90 0.27 -2.69 → -0.90 0.27 -2.70", "N 2.68 -1.54 -0.89 → 2.68 -1.52 -0.89", "N 0.89 -1.54 -2.68 → 0.90 -1.53 -2.69", "N 0.89 0.26 2.69 → 0.90 0.26 2.71", "N -2.69 0.27 -0.89 → -2.70 0.26 -0.90", "B 0.00 -4.30 0.00 → -0.01 -4.28 0.01", "B 0.00 3.03 0.00 → 0.00 3.01 0.00", "N 2.71 2.09 -0.90 → 2.74 2.11 -0.90", "N 0.90 2.09 -2.72 → 0.91 2.12 -2.75"]}, "run_times": ["r²SCAN single point, in the DFT code, 2 runs (129 atoms): 8 to 9 s each on 16 vCPUs (AMD EPYC).", "HSE06 single point, in the DFT code, 2 runs (129 atoms): 24 to 28 s each on 16 vCPUs (AMD EPYC).", "RPA+ single point on r²SCAN's orbitals, in the DFT code, 2 runs (129 atoms): 757 to 910 s each on 32 vCPUs (AMD EPYC).", "RPA+ single point on HSE06's orbitals, in the DFT code, 2 runs (129 atoms): 911 to 1,012 s each on 32 vCPUs (AMD EPYC).", "CCSD(T) within RPA+ single point on HSE06's orbitals, in the DFT code, 2 runs (129 atoms): 2,116 to 2,603 s each on 32 vCPUs (AMD EPYC)."]}